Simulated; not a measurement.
{"formula": "Sr2SnS4", "space_group": "Ama2", "property": "point defect", "of": {"defect": "Sr vacancy", "site": ["Sr", "4b", 0.25, 0.1912, 0.4607]}, "method": {"name": "r²SCAN+rVV10 supercell at one k-point, searched from several starting structures in PBEsol, corrected for its size, and set against HSE06's band edges", "program": "VASP 6.6.1, with our DFT code for the band edges and the permittivity, and pydefect 0.10.1 for the correction"}, "notes": ["Charges from +4 to −2 were calculated, in a supercell of 56 atoms whose images lie 12.3 Å apart. There, at one mean-value k-point, away from Γ, VASP relaxed 52 defect structures with PBEsol, and then, with r²SCAN+rVV10, the best at each charge that the defect held. A relaxation stops, often at its first step in the second functional, once it is predicted to gain under 4 meV more in the first or 8 meV in the second, and that gain is counted. One that runs out of steps may have up to 50 meV left. The size correction (after Kumagai and Oba) uses a static permittivity of 10.5 to 11.2 by axis. Of two sites it is on the one that is lowest at a charge of −2, by 0.27 eV in PBEsol. Its other charges were started only there, and on another site its levels may differ.", "The remaining notes are on the crystal's structure and ground state.", "The gap in r²SCAN+rVV10 is typically 20 to 30% too narrow, by our tests."], "caution": "Some of these results are doubtful; see the notes after them.", "values": {"host_band_gap_eV": 3.61, "stable_charges": [4, 2, 0, -2], "further_charges_may_be_stable": true, "transition_levels": [{"charges": "+4/+2", "above_valence_band_eV": 0.1, "below_conduction_band_eV": 3.51}, {"charges": "+2/0", "above_valence_band_eV": 0.58, "below_conduction_band_eV": 3.03}, {"charges": "0/-2", "above_valence_band_eV": 1.2, "below_conduction_band_eV": 2.41}], "formation_energy_with_fermi_level_at_valence_band_top_eV": {"+4": 0.87, "+2": 1.07, "0": 2.22, "-2": 4.61}, "formation_energy_with_fermi_level_in_mid_gap_eV": 1.01, "growth_for_these_energies": {"favours_the_defect": "most", "chemical_potentials_from_elements_at_0_K_eV": {"Sr": -4.69}, "in_equilibrium_with": ["the phases into which the crystal would decompose, in its place", "solid SrS from the Materials Project", "solid SrSnS₃ from the Materials Project", "solid Sr₂SnS₅ (structure by analogy)"]}, "opposite_growth": {"chemical_potentials_from_elements_at_0_K_eV": {"Sr": -4.33}, "in_equilibrium_with": ["the phases into which the crystal would decompose, in its place", "solid SrS from the Materials Project", "solid SrSnS₃ from the Materials Project", "solid SrSnS₂ (structure by analogy)"], "adds_to_formation_energy_eV": 0.36}}, "structure": {"cell": {"a": 9.981, "b": 10.312, "c": 7.269}, "sites": [["Sr", "4a", 0, 0, 0], ["Sr", "4b", 0.25, 0.1912, 0.4607], ["Sn", "4b", 0.25, 0.2773, 0.9725], ["S", "4b", 0.25, 0.0701, 0.8145], ["S", "4b", 0.25, 0.4396, 0.7378], ["S", "8c", 0.0546, 0.2742, 0.1646]], "relaxed_in": "r²SCAN+rVV10", "starting_structure": "a measured one from the Crystallography Open Database"}, "ground_state": {"method": "r²SCAN+rVV10", "program": "our DFT code", "energy_above_hull_meV_per_atom": 20, "magnetic_order": "none"}, "notes_on_the_results": {"notes": ["Aligned by the mean electrostatic potential, HSE06's valence-band top lies 0.39 eV below r²SCAN+rVV10's, and its conduction-band bottom 0.17 eV above r²SCAN+rVV10's, whose gap is 3.05 eV with the supercell's settings. These values leave out spin–orbit coupling, which narrows the ground state's gap by 0.02 eV. Unless it is said below, a deep level stays put while those edges move, so its depth changes by that edge's shift.", "The level (+4/+2) is where those two charges cross, but the charge +3 may be stable between them, since its electron might trap itself in so polar a crystal, and no distortion that would trap it was calculated. The charge of +2 may not be stable at all, since the state at a charge of +3 may lie lower. The level (+2/0) is where those two charges cross, but the charge +1 may be stable between them, since its electron might trap itself in so polar a crystal, and no distortion that would trap it was calculated. The charge of 0 may not be stable at all, since the state at a charge of +1 may lie lower. The level (0/−2) takes more than one electron at once, but there the charge −1 lies 0.00 eV higher with its hole self-trapped (and its self-interaction taken out), so near that a negative U isn't shown.", "At a charge of −2, its 7 nearest S (at first 2.86 to 3.40 Å away) move by up to 0.2 Å outwards and 0.2 Å inwards. At a charge of 0, one S atom nearby moves 1.7 Å, and then has 1 S at 2.09 Å. At a charge of +2, one S atom nearby moves 2.4 Å towards the site, and then has 2 S at 2.05 to 2.08 Å. At a charge of +4, one S atom nearby moves 2.3 Å towards the site, and then has 2 S at 2.05 to 2.08 Å, while one other S atom moves 1.4 Å, and 5 atoms have between them formed 3 S–S bonds of 2.05 to 2.08 Å.", "These energies put the crystal 20 meV per atom above its competing phases of other formulas, which is within the functional's error, so it is taken as level with them, which narrows the chemical potentials' range or fixes them.", "The following capture's numbers are only for information, and aren't settled, since one of its two states is never stable. At a charge of −1 the defect can capture an electron from the conduction-band bottom, which frees 2.41 eV. The atoms then move, by 3.9 amu^½ Å in mass-weighted distance, and give 0.49 eV to phonons, so the emission peaks at 1.93 eV. Of that relaxation, 0.15 eV is the correction for the cell's size, mostly for the ions' polarisation beyond it. The motion and its forces are only those within the cell. By the forces that set off that motion, the phonons' mean energy is 26 meV, and so the Huang–Rhys factor is 19. That makes the band 0.26 eV wide at half its height in the cold, and 0.39 eV at 300 K. The two states' parabolas cross 1.9 eV up, which is the classical barrier to capture without light. Any error in HSE06's gap passes into these energies. This capture is at the level (−1/−2), 1.19 eV above the valence-band top and 2.41 eV below the conduction-band bottom. That isn't among the levels above, since the state at a charge of −1 misses being stable by 0.00 eV where it comes nearest. In that state the hole traps itself. 68% of its orbital is on one S, with 7% on another S nearby. The first S's bond to Sn, of 2.38 Å, lengthens by 0.10 Å, and its 2 bonds to Sr, of 2.93 Å, lengthen by 0.05 Å.", "At a charge of +4 and +2 at least one starting structure didn't settle, or rearranged the whole cell, and is left out. At a charge of 0 or above, the vacancy's holes can bond the anions around it in many ways. So further starting structures brought those anions together, or moved one towards the empty site. The most promising new structures, if any, were also relaxed in r²SCAN+rVV10, and count where it finds them clearly lower. A still lower one isn't ruled out.", "These further numbers aren't settled. States at a charge of +3 and +1 aren't counted, since this method can't put a further, loosely held hole on the same footing as the trapped first one. If they are counted, then by r²SCAN+rVV10's own states, at +4, +3, +2, +1, 0, −1 and −2, without the trapped one, the metastable (+4/+3) lies 0.34 eV above the valence-band top, and the metastable (+2/+1) lies 1.17 eV above the valence-band top. A carrier in a wide orbital is counted from its band edge there, and moves with it from r²SCAN to HSE06. The energy of so spread a hole depends on the cell. At its one k-point, the perfect crystal's highest filled level lies 0.08 eV below the valence-band top.", "With the Fermi level at the valence-band top, Sn on Sr's site and a distant vacancy of Sn together cost 2.3 eV less, so there this vacancy may turn into such a pair.", "With the Fermi level at the valence-band top, the formation energy is 3.42 eV at a charge of −1. By these runs that charge is never stable.", "With the Fermi level less than 1.30 eV below the conduction-band bottom its energy is below zero, so it would form until it had pushed the Fermi level back.", "The size correction reaches 1.9 eV, so the energy at a charge of +4 is less sure. The level (+4/+2) lies inside r²SCAN's own valence band, and would leave the gap if it moved with that edge to HSE06's. The level (+4/+2) lies so near the valence-band top that the charge +4 may not be stable. By this method, the last hole at a charge of +4 is bound hardly more deeply, if at all, than one that traps itself in the perfect crystal, which gains 0.26 eV with its self-interaction avoided. So it may belong or pass to the host, and that charge may not be stable. Only the nearest neighbours are listed, so longer bonds may be left out. HSE06 often makes so wide a gap too narrow, by a few tenths of an eV or, in the widest, by over 2 eV, so levels may lie further from one edge or both than is given, and one just inside the true gap may be missed. The edges' error also passes into the formation energies of charged states, and of those with a shallow or localised carrier."], "on_the_method": {"known_error": "This sort of defect wasn't checked systematically, but donors' levels deeper than 0.1 eV were 0.4 eV from measured ones on average, and anion vacancies' 0.6 eV; formation energies were 0.5 eV off for Schottky and Frenkel pairs, nearly all in halides, and a like calculation of neutral oxygen vacancies was 0.8 eV off."}}, "run_times": {"this_property": ["Our DFT code, r²SCAN single point, 2 runs (14 atoms): 14 s (32 k-points) and 26 s (108 k-points) on 4 vCPUs (AMD EPYC).", "Our DFT code, r²SCAN single point with band energies (14 atoms, 32 k-points, bands at 55 k-points): 16 s on 16 vCPUs (AMD EPYC).", "Our DFT code, r²SCAN single point with band energies (14 atoms, 32 k-points, bands at 15 k-points): 21 s on 4 vCPUs (AMD EPYC).", "Our DFT code, HSE06 single point with band energies (14 atoms, 18 k-points, bands at 2 k-points): 54 s on 16 vCPUs (AMD EPYC).", "Our DFT code, r²SCAN single point with band energies (14 atoms, 63 k-points, bands at 4 k-points): 15 s on 4 vCPUs (AMD EPYC).", "Our DFT code, r²SCAN DFPT Γ-point phonons, permittivity and Born charges with their ground state (14 atoms, 32 k-points, further k-points of its own for the field's response): 35 s on 16 vCPUs (AMD EPYC).", "pydefect, finite-size charge corrections, 56 runs: 2 to 3 s each on 4 vCPUs, summing to 2.0 min.", "Its runs, timed or not, include those on the perfect crystal, and any on an element, but not those behind its hull of competing phases."]}}